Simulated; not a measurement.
{"formula": "Ag2CdGeTe3Se", "space_group": "Cm", "property": "doping limits", "method": {"name": "r²SCAN+rVV10 supercells of the charged native defects, at one k-point, corrected for their size, and set against HSE06's band edges", "program": "VASP 6.6.1, with our DFT code for the band edges and the permittivity, and pydefect 0.10.1 for the correction", "known_error": "Where two crystals' limits differed by 0.75 eV or more, the one with the lower value had reached the higher measured carrier density in 26 of 26 p-type pairs, mostly against three oxides, and 36 of 47 n-type ones, and in wide gaps the limits can be too hopeful by 0.7 eV or more."}, "notes": ["A limit is the Fermi level at which the first of these native defects costs nothing, and says nothing of whether a dopant dissolves or is shallow.", "The remaining notes are on the crystal's structure and ground state.", "The ground state's two gaps alone don't show whether spin–orbit coupling has inverted the bands.", "r²SCAN+rVV10 puts Cu's and Ag's filled d levels too high, so such a compound's gap is typically 0.6 to 1.1 eV too narrow, and can close.", "With spin–orbit coupling a gap in r²SCAN+rVV10 is usually too narrow, unless the bands are inverted, so it needn't be nearer the real one than the gap without."], "caution": "Some of these results are doubtful; see the notes after them.", "structure": {"cell": {"a": 8.714, "b": 8.848, "c": 7.561, "beta": 124.39}, "sites": [["Ag", "4b", 0, 0.2339, 0], ["Cd", "2a", 0.5094, 0, 0.4776], ["Ge", "2a", 0.0196, 0, 0.4802], ["Te", "2a", 0.6554, 0, 0.2217], ["Te", "4b", 0.1229, 0.234, 0.7317], ["Se", "2a", 0.1312, 0, 0.2537]], "relaxed_in": "r²SCAN+rVV10", "starting_structure": "a calculated one from the Open Quantum Materials Database"}, "values": {"host_band_gap_eV": 0.64, "p_type_limit_above_valence_band_eV": 0.06, "n_type_limit_below_conduction_band_eV": 0.18, "growth_for_these_limits": "the best for each doping"}, "ground_state": {"method": "r²SCAN+rVV10", "program": "our DFT code", "energy_above_hull_meV_per_atom": 27, "magnetic_order": "none"}, "notes_on_the_results": {"notes": ["The limits are from vacancies of Ag, Cd, Ge, Te and Se; interstitial Ag, Cd, Ge, Te and Se; the antisites Se on Ag, Se on Cd, Se on Ge, Te on Ag, Te on Cd, Te on Ge, Ag on Se, Ag on Te, Cd on Se, Cd on Te, Cd on Ag, Ge on Ag, Ge on Cd, Ag on Cd, Cd on Ge, Ge on Se and Ge on Te. Net charges are in brackets, with any spin. With its electrons paired, each is taken at its usual charges, or, if it has none, at growing charges of both signs, up to one that is too great for it, and beyond 4 only as far as its ions' full charges lead. Unpaired electrons are tried where one of those states has a level for them. A listed state needn't be the defect's stable one anywhere in the gap, and at a high charge may include carriers that the host traps beside it. The supercell has 48 atoms, and its images lie 11.6 Å apart. There, at one mean-value k-point, away from Γ, VASP relaxed 126 defect structures with PBEsol, and then, with r²SCAN+rVV10, each defect's best at each charge that it held. A relaxation stops, often at its first step in the second functional, once it is predicted to gain under 4 meV more in the first or 8 meV in the second, and that gain is counted. One that runs out of steps may have up to 50 meV left. The size correction (after Kumagai and Oba) uses a static permittivity of 11.3 to 12.0 by axis, from our DFT code's perturbation theory with r²SCAN. That functional gives this crystal a direct gap of only 0.30 eV, so the permittivity is a rough one, from a coarse k-mesh that avoids the points of high symmetry.", "Aligned by the mean electrostatic potential, HSE06's valence-band top lies 0.27 eV below r²SCAN+rVV10's, and its conduction-band bottom 0.14 eV above r²SCAN+rVV10's, whose gap is 0.23 eV with the supercell's settings. These values leave out spin–orbit coupling, which narrows the ground state's gap by 0.11 eV. The chemical potentials are bounded by the crystal's competing phases, calculated in our DFT code with r²SCAN+rVV10 at 0 K. Any lower form of its own formula is ignored. These energies put the crystal 27 meV per atom above its competing phases of other formulas, which is within the functional's error, so it is taken as level with them, which narrows the chemical potentials' range or fixes them.", "p-type limit: 0.06 eV, counted from the valence-band top into the gap. With the Fermi level there, Cd on Ag (+) costs nothing. By HSE06's edges that is too near the edge to tell whether p-type doping is hindered. This is with chemical potentials, counted from the elements at 0 K, of −0.12 eV for Ag, −1.04 eV for Cd, −0.14 eV for Ge, 0.00 eV for Te and −0.41 eV for Se, in equilibrium with elemental Te, solid CdSe from the Materials Project, solid GeTe from Alexandria, solid Ag₈GeTe₆ (structure by analogy) and solid Cd₂GeSe₄ (structure by analogy). The limit depends on how stable solid GeTe, solid Ag₈GeTe₆ and solid Cd₂GeSe₄ really are, for which only a predicted structure was used.", "In that growth, with the Fermi level at the valence-band top, the formation energies, in the order in which the donors would pin it, are −0.06 eV for Cd on Ag (+), 0.69 eV for Ge on Cd (2+), 1.12 eV for Ge on Ag (3+), 0.85 eV for Ge on Ag (2+, spin 1/2), 0.43 eV for interstitial Ag (+), 1.16 eV for interstitial Ge (2+), 0.61 eV for Ge on Cd (+, spin 1/2), 1.27 eV for interstitial Cd (2+), 1.40 eV for Te on Cd (2+), 0.71 eV for Ge on Ag (+), 2.49 eV for Te on Ag (3+), 1.72 eV for Te on Ag (2+, spin 1/2), 1.88 eV for the Te vacancy (2+), 1.01 eV for Te on Cd (+, spin 1/2), 2.16 eV for Te on Ge (2+), 2.18 eV for Se on Cd (2+), 2.21 eV for the Se vacancy (2+), 1.20 eV for Te on Ag (+), 1.36 eV for Te on Ge (+, spin 1/2), 2.75 eV for Cd on Se (2+), 2.86 eV for Se on Ge (2+), 2.88 eV for Cd on Te (2+), 1.51 eV for Se on Ag (+), 1.61 eV for Se on Cd (+, spin 1/2), 1.69 eV for Ag on Te (+), 1.69 eV for Ag on Se (+), 1.71 eV for interstitial Ge (+, spin 1/2), 1.84 eV for interstitial Cd (+, spin 1/2), 1.91 eV for the Te vacancy (+, spin 1/2), 2.01 eV for Se on Ge (+, spin 1/2), 2.29 eV for Cd on Te (+, spin 1/2) and 2.47 eV for Cd on Se (+, spin 1/2). Where a defect costs more at a greater charge, by these energies it never takes that charge with the Fermi level in the gap. Cd on Ag (+) has 1 Se at 2.67 Å and 3 Te at 2.81 to 2.85 Å, where Ag had 1 Se at 2.61 Å and 3 Te at 2.73 to 2.78 Å.", "n-type limit: 0.18 eV, counted from the conduction-band bottom into the gap. With the Fermi level there, the Ag vacancy (−) costs nothing. By HSE06's edges that is too near the edge to tell whether n-type doping is hindered. This is in the same growth. The limit depends on how stable solid GeTe and solid Ag₈GeTe₆ really are, for which only a predicted structure was used.", "In that growth, with the Fermi level at the conduction-band bottom, the formation energies, in the order in which the acceptors would pin it, are −0.18 eV for the Ag vacancy (−), −0.15 eV for Ag on Cd (−), 0.33 eV for the Cd vacancy (2−), 0.80 eV for Cd on Ge (2−), 3.14 eV for the Ge vacancy (4−), 2.36 eV for the Ge vacancy (3−, spin 1/2), 0.79 eV for the Cd vacancy (−, spin 1/2), 2.58 eV for Ag on Se (3−), 2.59 eV for Ag on Te (3−), 0.87 eV for Cd on Ge (−, spin 1/2), 2.12 eV for Ge on Te (2−), 2.18 eV for Ag on Se (2−, spin 1/2), 4.46 eV for Cd on Te (4−), 2.24 eV for Ge on Se (2−), 2.41 eV for the Se vacancy (2−), 2.42 eV for interstitial Te (2−), 2.55 eV for Cd on Te (2−), 2.55 eV for Ag on Te (2−, spin 1/2), 2.63 eV for the Te vacancy (2−), 2.68 eV for interstitial Se (2−), 2.78 eV for Cd on Se (2−), 1.79 eV for Ge on Te (−, spin 1/2), 1.79 eV for Ge on Se (−, spin 1/2), 1.95 eV for Ag on Se (−), 2.00 eV for interstitial Se (−, spin 1/2), 2.01 eV for interstitial Te (−, spin 1/2), 2.30 eV for the Te vacancy (−, spin 1/2) and 2.32 eV for Ag on Te (−). Where a defect costs more at a greater charge, by these energies it never takes that charge with the Fermi level in the gap. For Cd on Se (4−) there is only a rough estimate from PBEsol, by which it would pin the Fermi level later. Around the Ag vacancy (−), its nearest Se (at first 2.61 Å away) moves about 0.2 Å inwards, and its 3 nearest Te (at first 2.73 to 2.78 Å away) move about 0.3 Å inwards.", "The Se vacancy (+), interstitial Ge (4+), interstitial Ge (3+), Se on Ag (3+), Se on Ag (2+), Se on Cd (4+), Se on Cd (3+), Te on Cd (4+), Te on Cd (3+), Ag on Se (3+), Ag on Se (2+), Ag on Te (3+), Ag on Te (2+), Cd on Se (4+), Cd on Se (3+), Cd on Te (4+) and Cd on Te (3+) are left out, since each doesn't hold that charge here, and takes electrons from the valence band or from distant atoms. The Se vacancy (−) and Cd on Te (3−) are left out, since each doesn't hold that charge here, and gives electrons to the conduction band or to distant atoms. Whether a defect holds a charge was tested only in PBEsol or r²SCAN, so a state that is left out might be held with the Fermi level between r²SCAN's band edge and HSE06's. The p-type limit lies beyond r²SCAN's own band edge, so such a state could pin the Fermi level sooner. A hole or an electron in a wide orbital that is made of a band's own states is taken to move with that band's edge from r²SCAN to HSE06. The formation energies above include that change, which is 0.53 eV for the Se vacancy (2+), 0.27 eV for the Te vacancy (+, spin 1/2), 0.14 eV for interstitial Cd (+, spin 1/2), 0.14 eV for interstitial Ge (+, spin 1/2), 0.53 eV for Se on Cd (2+), 0.27 eV for Se on Cd (+, spin 1/2), 0.53 eV for Se on Ge (2+), 0.53 eV for Te on Ag (3+), 0.27 eV for Te on Ag (2+, spin 1/2), 0.53 eV for Te on Ge (2+), 0.53 eV for Cd on Se (2+), 0.27 eV for Cd on Se (+, spin 1/2), 0.53 eV for Cd on Te (2+), 0.29 eV for the Se vacancy (2−), 0.14 eV for the Te vacancy (−, spin 1/2), 0.27 eV for the Cd vacancy (−, spin 1/2), 0.29 eV for interstitial Se (2−), 0.14 eV for interstitial Se (−, spin 1/2), 0.27 eV for Ag on Te (2−, spin 1/2) and 0.29 eV for Cd on Te (4−)."]}, "run_times": {"this_property": ["Our DFT code, r²SCAN single point, 2 runs (8 atoms): 9 s (36 k-points) and 26 s (180 k-points) on 4 vCPUs (AMD EPYC).", "Our DFT code, r²SCAN single point with band energies (8 atoms, 100 k-points, bands at 147 k-points): 17 s on 16 vCPUs (AMD EPYC).", "Our DFT code, r²SCAN single point with band energies, 3 runs (8 atoms): from 18 s (75 k-points, bands at 4 k-points) to 22 s (100 k-points, bands at 30 k-points) on 4 vCPUs (AMD EPYC), summing to 59 s.", "Our DFT code, HSE06 single point with band energies, 2 runs (8 atoms, 75 k-points): 2.5 min (bands at 3 k-points) and 5.2 min (bands at 5 k-points) on 16 vCPUs (AMD EPYC).", "Our DFT code, HSE06 single point (8 atoms, 75 k-points): 2.1 min on 16 vCPUs (AMD EPYC).", "Our DFT code, r²SCAN DFPT permittivity and Born charges with their ground state (8 atoms, 32 k-points): 3.3 min on 16 vCPUs (AMD EPYC).", "Our DFT code, r²SCAN DFPT Γ-point phonons with their ground state (8 atoms, 32 k-points): 12 min on 16 vCPUs (AMD EPYC).", "pydefect, finite-size charge corrections, 187 runs: 2 to 4 s each on 4 vCPUs, summing to 7.5 min.", "Its runs, timed or not, include those on the perfect crystal, and any on an element, but not those behind its hull of competing phases."]}}